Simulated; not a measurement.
{"formula": "KCr5Te6Se2", "space_group": "C2/m", "property": "magnetic ground state among collinear orders", "method": {"name": "r²SCAN+rVV10", "program": "dft", "known_error": "On metals of V to Ni other than oxides and halides in our tests, it told rightly whether a magnet has a net moment or is an antiferromagnet in 82 of 96, made strong magnets' net moments 14% too large on average, and gave moments to 13 of 22 that have no magnetic order. Its competing phases and elements may have used any of our builds. Put on one zero, their energies agreed within 0.13 meV per atom in nine of ten, but about one magnetic run in fifty ended in another state."}, "notes": ["The moments are spins alone, and a site's is that within a sphere whose radius is about 0.4 of its atom's shortest bond.", "A label such as Cr1 counts that element's sites, in the structure's order.", "The values with spin–orbit coupling rest on a further run, with no atom moved and the spins started along c. All the others leave it out.", "The polarisation is averaged over about 0.1 eV.", "Moments that are too large can reverse the polarisation's sign, as they do in iron.", "In our tests, without rVV10, r²SCAN made most magnetic metals' net moments too large, a few by over half. A weak moment can be several times too large, and even a large one may not be real.", "Without a U, r²SCAN+rVV10 can turn an insulating sulfide or selenide with moments into a metal, as r²SCAN did GaV₄S₈ in our tests, though most such metals had no gap in HSE06 either.", "r²SCAN's large moments on Cr made several metals' volumes over 5% too large in our tests."], "caution": "Some of these results are doubtful; see the notes after them.", "structure": {"cell": {"a": 19.814, "b": 3.887, "c": 9.534, "beta": 102.9}, "sites": [["K", "2a", 0, 0, 0], ["Cr", "2d", 0, 0.5, 0.5], ["Cr", "4i", 0.1539, 0, 0.4827], ["Cr", "4i", 0.2036, 0, 0.8339], ["Te", "4i", 0.0695, 0, 0.6742], ["Te", "4i", 0.2608, 0, 0.3432], ["Te", "4i", 0.3334, 0, -0.0002], ["Se", "4i", 0.411, 0, 0.6533]], "relaxed_in": "r²SCAN+rVV10", "starting_structure": "a calculated one, made by putting other elements into a structure from the Materials Project or the Crystallography Open Database and relaxing it with the learned potential PET-OMat"}, "values": {"magnetic_order": "ferromagnetic", "kind_of_order_is_decided_in_this_method": true, "net_moment_μB_per_formula_unit": 15.01, "magnetisation_T": 0.49, "site_moments_μB": {"Cr1": 3.04, "Cr2": 3.06, "Cr3": 3.17, "Te1": -0.17, "Te2": -0.17, "Te3": -0.19, "Se": -0.15}, "spin_polarisation_at_fermi_level_percent": 93, "with_spin_orbit": {"sizes_of_spin_moments_μB": {"Cr": {"from": 3.05, "to": 3.18}, "Te": 0.17}, "net_spin_moment_μB_per_formula_unit": 15.14}, "without_it_on_the_same_k_points": {"sizes_of_spin_moments_μB": {"Cr": {"from": 3.04, "to": 3.17}, "Te": 0.17}, "net_spin_moment_μB_per_formula_unit": 15.05}, "list_of_orders": [{"order": "parallel spins", "energy_meV_per_magnetic_atom": 0}, {"order": "spins opposed in none of the Cr2–Cr3 pairs at 3.27 Å, none of the Cr1–Cr2 pairs at 3.65 Å, none of the Cr3–Cr3 pairs at 3.82 Å and all of the Cr2–Cr2 pairs at 4.22 Å", "energy_meV_per_magnetic_atom": 17.8}, {"order": "spins opposed in none of the Cr2–Cr3 pairs at 3.27 Å, all of the Cr1–Cr2 pairs at 3.65 Å, none of the Cr3–Cr3 pairs at 3.82 Å and none of the Cr2–Cr2 pairs at 4.22 Å", "energy_meV_per_magnetic_atom": 19.0}, {"order": "spins opposed in all of the Cr2–Cr3 pairs at 3.27 Å, none of the Cr1–Cr2 pairs at 3.65 Å, none of the Cr3–Cr3 pairs at 3.82 Å and all of the Cr2–Cr2 pairs at 4.22 Å", "energy_meV_per_magnetic_atom": 32}]}, "ground_state": {"method": "r²SCAN+rVV10", "program": "dft", "energy_above_hull_meV_per_atom": 30}, "notes_on_the_results": {"notes": ["By their coarse meshes of k-points, the list's energies can be several meV off.", "The crystal lies 30 meV per atom above another structure of this formula, one from our own calculations in space group C2/m too but with its atoms arranged differently.", "This is the lowest state found from 26 collinear starts. The list's distances and energies, per Cr, are from rougher runs with fewer k-points, on the structure relaxed from parallel spins. With the two compared states relaxed and with the full k-points, the best other state (spins opposed in none of the Cr2–Cr3 pairs at 3.27 Å, all of Cr1–Cr2 at 3.65 Å, none of Cr3–Cr3 at 3.82 Å and none of Cr2–Cr2 at 4.22 Å) lies 14.2 meV per Cr higher. The list leaves out further states, from +20 up.", "It isn't a half-metal: the minority spin has a gap of 0.89 eV, but the Fermi level lies 0.05 eV below it."]}}